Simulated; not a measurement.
{"series": "A molecule breaks one of a surface atom's bonds (the etchant: HF; the proton's relay: HF; the surface: β-Si₃N₄(0001) with 6.0 Si–H and 6.0 NH per nm²; the site: 1; the atom's end groups: H; the atom's bonds to the solid: 3; the kind of bond: one to the solid)", "what_changes": "the bond", "about": "These values are gathered from the members' own records, and the series may have further members that aren't given here. A pair of members is compared in the methods that have both. The methods disagree on it if two put it in opposite orders, each by more than any stated margin, and it's otherwise too close to tell if one is within that margin. Signs are counted likewise. A percentage is null where the mean size is within the margin. Agreement between methods doesn't show that they're right.", "quantities": [{"quantity": "the barrier from the lowest earlier minimum on the surface to the saddle, in eV", "methods_and_checks": ["Plane-wave PAW DFT on slabs in VASP 6.6.1, with no zero-point terms. A learned potential proposed the structures, r²SCAN+rVV10 converged them, and any other method is a single point on those. Where 17 saddles from the same search were set against experiments, mostly for small molecules on silicon and metals, r²SCAN+rVV10's energy from the gas was off by 0.38 eV on average (70% of their mean size), and too low in 16. Against seven measured activation energies of eliminations from silanes, halodisilanes and germanes in the gas, r²SCAN+rVV10 with zero-point terms was off by 0.18 eV on average (8%), and missed our mark on the changes between like reactions (0.28 eV off, or about 100% of their mean size). On those molecules ωB97M-V (7%) and CCSD(T) (5%) met our marks. The highest step of one atom's removal didn't predict the measured activation energies of eight whole etches of Si and SiO₂, and missed our mark. Three of those, all by halogens or their atoms, had a stage for which no path to a stable product was found, and the other five were off by 0.8 eV on average (about 80%). These checks, and any counts of repeated searches, are from calculations in our DFT code, another code. The quickest 26 of 28 steps that were searched afresh in both codes had the same sort of outcome, though in one a search found only a part of the path. Their r²SCAN+rVV10 barriers and other energies differed by a mean 0.018 eV (under 2%), and by at most 0.05 eV but for two reaction energies (0.13 and 0.28 eV), whose searches probably found different products. The other 2 weren't compared. RPBE has no dispersion term, so can put a state that dispersion binds, as it does a large adsorbed molecule, far too high. The methods' agreement is therefore also counted without it. A value “on a cluster” is a hybrid's on the slab, corrected to the named method on a cluster that is cut from it, and so isn't independent of that hybrid's."], "members": [{"member": "to *N (a back bond)", "note": "Its own record lists a doubt.", "r²SCAN+rVV10": 0.83, "CCSD(T) on a cluster": 0.9, "HSE06-D3(BJ)": 0.9, "rev-vdW-DF2": 0.83, "RPBE": 0.96, "ωB97M-V on a cluster": 0.85}, {"member": "to *NH (a back bond)", "note": "Its own record lists a doubt. The bond may stay as a dative one, so this is an addition across it.", "r²SCAN+rVV10": 0.57, "CCSD(T) on a cluster": 0.68, "HSE06-D3(BJ)": 0.66, "rev-vdW-DF2": 0.55, "RPBE": 0.8, "ωB97M-V on a cluster": 0.57}], "agreement": {"margin": 0.03, "all methods but CCSD(T) on a cluster and RPBE and ωB97M-V on a cluster": {"on_each_member's_sign": {"agree": 2, "disagree": 0}, "on_each_pair's_order": {"agree": 1, "disagree": 0}}, "all methods": {"on_each_member's_sign": {"agree": 2, "disagree": 0}, "on_each_pair's_order": {"agree": 1, "disagree": 0}}, "HSE06-D3(BJ) against r²SCAN+rVV10": {"on_each_member's_sign": {"agree": 2, "disagree": 0}, "on_each_pair's_order": {"agree": 1, "disagree": 0}, "mean_difference": 0.08, "mean_absolute_difference_as_percent_of_the_mean_size": 11.4, "mean_absolute_difference_in_changes_between_members_as_percent_of_their_mean_size": 7.7}, "rev-vdW-DF2 against r²SCAN+rVV10": {"on_each_member's_sign": {"agree": 2, "disagree": 0}, "on_each_pair's_order": {"agree": 1, "disagree": 0}, "mean_difference": -0.01, "mean_absolute_difference_as_percent_of_the_mean_size": 1.4, "mean_absolute_difference_in_changes_between_members_as_percent_of_their_mean_size": 7.7}, "CCSD(T) on a cluster against r²SCAN+rVV10": {"on_each_member's_sign": {"agree": 2, "disagree": 0}, "on_each_pair's_order": {"agree": 1, "disagree": 0}, "mean_difference": 0.09, "mean_absolute_difference_as_percent_of_the_mean_size": 12.9, "mean_absolute_difference_in_changes_between_members_as_percent_of_their_mean_size": 15.4}, "RPBE against r²SCAN+rVV10": {"on_each_member's_sign": {"agree": 2, "disagree": 0}, "on_each_pair's_order": {"agree": 1, "disagree": 0}, "mean_difference": 0.18, "mean_absolute_difference_as_percent_of_the_mean_size": 25.7, "mean_absolute_difference_in_changes_between_members_as_percent_of_their_mean_size": 38.5}, "ωB97M-V on a cluster against r²SCAN+rVV10": {"on_each_member's_sign": {"agree": 2, "disagree": 0}, "on_each_pair's_order": {"agree": 1, "disagree": 0}, "mean_difference": 0.01, "mean_absolute_difference_as_percent_of_the_mean_size": 1.4, "mean_absolute_difference_in_changes_between_members_as_percent_of_their_mean_size": 7.7}}}, {"quantity": "the largest rise on the whole way from the reactants to the products, any desorption included, in eV", "methods_and_checks": ["Plane-wave PAW DFT on slabs in VASP 6.6.1, with no zero-point terms. A learned potential proposed the structures, r²SCAN+rVV10 converged them, and any other method is a single point on those. Where 17 saddles from the same search were set against experiments, mostly for small molecules on silicon and metals, r²SCAN+rVV10's energy from the gas was off by 0.38 eV on average (70% of their mean size), and too low in 16. Against seven measured activation energies of eliminations from silanes, halodisilanes and germanes in the gas, r²SCAN+rVV10 with zero-point terms was off by 0.18 eV on average (8%), and missed our mark on the changes between like reactions (0.28 eV off, or about 100% of their mean size). On those molecules ωB97M-V (7%) and CCSD(T) (5%) met our marks. The highest step of one atom's removal didn't predict the measured activation energies of eight whole etches of Si and SiO₂, and missed our mark. Three of those, all by halogens or their atoms, had a stage for which no path to a stable product was found, and the other five were off by 0.8 eV on average (about 80%). These checks, and any counts of repeated searches, are from calculations in our DFT code, another code. The quickest 26 of 28 steps that were searched afresh in both codes had the same sort of outcome, though in one a search found only a part of the path. Their r²SCAN+rVV10 barriers and other energies differed by a mean 0.018 eV (under 2%), and by at most 0.05 eV but for two reaction energies (0.13 and 0.28 eV), whose searches probably found different products. The other 2 weren't compared. RPBE has no dispersion term, so can put a state that dispersion binds, as it does a large adsorbed molecule, far too high. The methods' agreement is therefore also counted without it. A value “on a cluster” is a hybrid's on the slab, corrected to the named method on a cluster that is cut from it, and so isn't independent of that hybrid's."], "members": [{"member": "to *N (a back bond)", "note": "Its own record lists a doubt. It includes the relay's own desorption. In r²SCAN+rVV10 its surface after the step lies 0.43 eV above the lowest product found, so a better way to the gas may need up to that much less.", "r²SCAN+rVV10": 0.96, "CCSD(T) on a cluster": 0.9, "HSE06-D3(BJ)": 1.0, "rev-vdW-DF2": 1.06, "RPBE": 1.1, "ωB97M-V on a cluster": 0.9}, {"member": "to *NH (a back bond)", "note": "Its own record lists a doubt. The bond may stay as a dative one, so this is an addition across it. It includes the relay's own desorption.", "r²SCAN+rVV10": 1.03, "CCSD(T) on a cluster": 0.91, "HSE06-D3(BJ)": 1.03, "rev-vdW-DF2": 1.02, "RPBE": 0.95, "ωB97M-V on a cluster": 0.91}], "agreement": {"margin": 0.03, "all methods but CCSD(T) on a cluster and RPBE and ωB97M-V on a cluster": {"on_each_member's_sign": {"agree": 2, "disagree": 0}, "on_each_pair's_order": {"agree": 0, "disagree": 1}}, "all methods": {"on_each_member's_sign": {"agree": 2, "disagree": 0}, "on_each_pair's_order": {"agree": 0, "disagree": 1}}, "HSE06-D3(BJ) against r²SCAN+rVV10": {"on_each_member's_sign": {"agree": 2, "disagree": 0}, "on_each_pair's_order": {"agree": 0, "disagree": 0, "too_close_to_tell": 1}, "mean_difference": 0.02, "mean_absolute_difference_as_percent_of_the_mean_size": 2.0, "mean_absolute_difference_in_changes_between_members_as_percent_of_their_mean_size": 57.1}, "rev-vdW-DF2 against r²SCAN+rVV10": {"on_each_member's_sign": {"agree": 2, "disagree": 0}, "on_each_pair's_order": {"agree": 0, "disagree": 1}, "mean_difference": 0.045, "mean_absolute_difference_as_percent_of_the_mean_size": 5.5, "mean_absolute_difference_in_changes_between_members_as_percent_of_their_mean_size": 157.1}, "CCSD(T) on a cluster against r²SCAN+rVV10": {"on_each_member's_sign": {"agree": 2, "disagree": 0}, "on_each_pair's_order": {"agree": 0, "disagree": 0, "too_close_to_tell": 1}, "mean_difference": -0.09, "mean_absolute_difference_as_percent_of_the_mean_size": 9.0, "mean_absolute_difference_in_changes_between_members_as_percent_of_their_mean_size": 85.7}, "RPBE against r²SCAN+rVV10": {"on_each_member's_sign": {"agree": 2, "disagree": 0}, "on_each_pair's_order": {"agree": 0, "disagree": 1}, "mean_difference": 0.03, "mean_absolute_difference_as_percent_of_the_mean_size": 11.1, "mean_absolute_difference_in_changes_between_members_as_percent_of_their_mean_size": 314.3}, "ωB97M-V on a cluster against r²SCAN+rVV10": {"on_each_member's_sign": {"agree": 2, "disagree": 0}, "on_each_pair's_order": {"agree": 0, "disagree": 0, "too_close_to_tell": 1}, "mean_difference": -0.09, "mean_absolute_difference_as_percent_of_the_mean_size": 9.0, "mean_absolute_difference_in_changes_between_members_as_percent_of_their_mean_size": 85.7}}}, {"quantity": "the saddle's energy from the gas, in eV", "methods_and_checks": ["Plane-wave PAW DFT on slabs in VASP 6.6.1, with no zero-point terms. A learned potential proposed the structures, r²SCAN+rVV10 converged them, and any other method is a single point on those. Where 17 saddles from the same search were set against experiments, mostly for small molecules on silicon and metals, r²SCAN+rVV10's energy from the gas was off by 0.38 eV on average (70% of their mean size), and too low in 16. Against seven measured activation energies of eliminations from silanes, halodisilanes and germanes in the gas, r²SCAN+rVV10 with zero-point terms was off by 0.18 eV on average (8%), and missed our mark on the changes between like reactions (0.28 eV off, or about 100% of their mean size). On those molecules ωB97M-V (7%) and CCSD(T) (5%) met our marks. The highest step of one atom's removal didn't predict the measured activation energies of eight whole etches of Si and SiO₂, and missed our mark. Three of those, all by halogens or their atoms, had a stage for which no path to a stable product was found, and the other five were off by 0.8 eV on average (about 80%). These checks, and any counts of repeated searches, are from calculations in our DFT code, another code. The quickest 26 of 28 steps that were searched afresh in both codes had the same sort of outcome, though in one a search found only a part of the path. Their r²SCAN+rVV10 barriers and other energies differed by a mean 0.018 eV (under 2%), and by at most 0.05 eV but for two reaction energies (0.13 and 0.28 eV), whose searches probably found different products. The other 2 weren't compared. RPBE has no dispersion term, so can put a state that dispersion binds, as it does a large adsorbed molecule, far too high. The methods' agreement is therefore also counted without it. A value “on a cluster” is a hybrid's on the slab, corrected to the named method on a cluster that is cut from it, and so isn't independent of that hybrid's."], "members": [{"member": "to *N (a back bond)", "note": "Its own record lists a doubt.", "r²SCAN+rVV10": -0.21, "CCSD(T) on a cluster": 0.08, "HSE06-D3(BJ)": -0.04, "rev-vdW-DF2": -0.15, "RPBE": 0.44, "ωB97M-V on a cluster": -0.05}, {"member": "to *NH (a back bond)", "note": "Its own record lists a doubt. The bond may stay as a dative one, so this is an addition across it.", "r²SCAN+rVV10": -0.48, "CCSD(T) on a cluster": -0.11, "HSE06-D3(BJ)": -0.29, "rev-vdW-DF2": -0.43, "RPBE": 0.27, "ωB97M-V on a cluster": -0.29}], "agreement": {"margin": 0.03, "all methods but CCSD(T) on a cluster and RPBE and ωB97M-V on a cluster": {"on_each_member's_sign": {"agree": 2, "disagree": 0}, "on_each_pair's_order": {"agree": 1, "disagree": 0}}, "all methods": {"on_each_member's_sign": {"agree": 0, "disagree": 2}, "on_each_pair's_order": {"agree": 1, "disagree": 0}}, "HSE06-D3(BJ) against r²SCAN+rVV10": {"on_each_member's_sign": {"agree": 2, "disagree": 0}, "on_each_pair's_order": {"agree": 1, "disagree": 0}, "mean_difference": 0.18, "mean_absolute_difference_as_percent_of_the_mean_size": 52.2, "mean_absolute_difference_in_changes_between_members_as_percent_of_their_mean_size": 7.4}, "rev-vdW-DF2 against r²SCAN+rVV10": {"on_each_member's_sign": {"agree": 2, "disagree": 0}, "on_each_pair's_order": {"agree": 1, "disagree": 0}, "mean_difference": 0.055, "mean_absolute_difference_as_percent_of_the_mean_size": 15.9, "mean_absolute_difference_in_changes_between_members_as_percent_of_their_mean_size": 3.7}, "CCSD(T) on a cluster against r²SCAN+rVV10": {"on_each_member's_sign": {"agree": 1, "disagree": 1}, "on_each_pair's_order": {"agree": 1, "disagree": 0}, "mean_difference": 0.33, "mean_absolute_difference_as_percent_of_the_mean_size": 95.7, "mean_absolute_difference_in_changes_between_members_as_percent_of_their_mean_size": 29.6}, "RPBE against r²SCAN+rVV10": {"on_each_member's_sign": {"agree": 0, "disagree": 2}, "on_each_pair's_order": {"agree": 1, "disagree": 0}, "mean_difference": 0.7, "mean_absolute_difference_as_percent_of_the_mean_size": 202.9, "mean_absolute_difference_in_changes_between_members_as_percent_of_their_mean_size": 37.0}, "ωB97M-V on a cluster against r²SCAN+rVV10": {"on_each_member's_sign": {"agree": 2, "disagree": 0}, "on_each_pair's_order": {"agree": 1, "disagree": 0}, "mean_difference": 0.175, "mean_absolute_difference_as_percent_of_the_mean_size": 50.7, "mean_absolute_difference_in_changes_between_members_as_percent_of_their_mean_size": 11.1}}}, {"quantity": "the adsorption energy, in eV", "methods_and_checks": ["Plane-wave PAW DFT on slabs in VASP 6.6.1, with no zero-point terms. A learned potential proposed the structures, r²SCAN+rVV10 converged them, and any other method is a single point on those. Where 17 saddles from the same search were set against experiments, mostly for small molecules on silicon and metals, r²SCAN+rVV10's energy from the gas was off by 0.38 eV on average (70% of their mean size), and too low in 16. Against seven measured activation energies of eliminations from silanes, halodisilanes and germanes in the gas, r²SCAN+rVV10 with zero-point terms was off by 0.18 eV on average (8%), and missed our mark on the changes between like reactions (0.28 eV off, or about 100% of their mean size). On those molecules ωB97M-V (7%) and CCSD(T) (5%) met our marks. The highest step of one atom's removal didn't predict the measured activation energies of eight whole etches of Si and SiO₂, and missed our mark. Three of those, all by halogens or their atoms, had a stage for which no path to a stable product was found, and the other five were off by 0.8 eV on average (about 80%). These checks, and any counts of repeated searches, are from calculations in our DFT code, another code. The quickest 26 of 28 steps that were searched afresh in both codes had the same sort of outcome, though in one a search found only a part of the path. Their r²SCAN+rVV10 barriers and other energies differed by a mean 0.018 eV (under 2%), and by at most 0.05 eV but for two reaction energies (0.13 and 0.28 eV), whose searches probably found different products. The other 2 weren't compared. RPBE has no dispersion term, so can put a state that dispersion binds, as it does a large adsorbed molecule, far too high. The methods' agreement is therefore also counted without it. A value “on a cluster” is a hybrid's on the slab, corrected to the named method on a cluster that is cut from it, and so isn't independent of that hybrid's."], "members": [{"member": "to *N (a back bond)", "note": "Its own record lists a doubt.", "r²SCAN+rVV10": -1.05, "CCSD(T) on a cluster": -0.82, "HSE06-D3(BJ)": -0.95, "rev-vdW-DF2": -0.98, "RPBE": -0.52, "ωB97M-V on a cluster": -0.9}, {"member": "to *NH (a back bond)", "note": "Its own record lists a doubt. The bond may stay as a dative one, so this is an addition across it.", "r²SCAN+rVV10": -1.05, "CCSD(T) on a cluster": -0.8, "HSE06-D3(BJ)": -0.95, "rev-vdW-DF2": -0.98, "RPBE": -0.53, "ωB97M-V on a cluster": -0.86}], "agreement": {"margin": 0.03, "all methods but CCSD(T) on a cluster and RPBE and ωB97M-V on a cluster": {"on_each_member's_sign": {"agree": 2, "disagree": 0}, "on_each_pair's_order": {"agree": 0, "disagree": 0, "too_close_to_tell": 1}}, "all methods": {"on_each_member's_sign": {"agree": 2, "disagree": 0}, "on_each_pair's_order": {"agree": 0, "disagree": 0, "too_close_to_tell": 1}}, "HSE06-D3(BJ) against r²SCAN+rVV10": {"on_each_member's_sign": {"agree": 2, "disagree": 0}, "on_each_pair's_order": {"agree": 0, "disagree": 0, "too_close_to_tell": 1}, "mean_difference": 0.1, "mean_absolute_difference_as_percent_of_the_mean_size": 9.5, "mean_absolute_difference_in_changes_between_members_as_percent_of_their_mean_size": null}, "rev-vdW-DF2 against r²SCAN+rVV10": {"on_each_member's_sign": {"agree": 2, "disagree": 0}, "on_each_pair's_order": {"agree": 0, "disagree": 0, "too_close_to_tell": 1}, "mean_difference": 0.07, "mean_absolute_difference_as_percent_of_the_mean_size": 6.7, "mean_absolute_difference_in_changes_between_members_as_percent_of_their_mean_size": null}, "CCSD(T) on a cluster against r²SCAN+rVV10": {"on_each_member's_sign": {"agree": 2, "disagree": 0}, "on_each_pair's_order": {"agree": 0, "disagree": 0, "too_close_to_tell": 1}, "mean_difference": 0.24, "mean_absolute_difference_as_percent_of_the_mean_size": 22.9, "mean_absolute_difference_in_changes_between_members_as_percent_of_their_mean_size": null}, "RPBE against r²SCAN+rVV10": {"on_each_member's_sign": {"agree": 2, "disagree": 0}, "on_each_pair's_order": {"agree": 0, "disagree": 0, "too_close_to_tell": 1}, "mean_difference": 0.525, "mean_absolute_difference_as_percent_of_the_mean_size": 50.0, "mean_absolute_difference_in_changes_between_members_as_percent_of_their_mean_size": null}, "ωB97M-V on a cluster against r²SCAN+rVV10": {"on_each_member's_sign": {"agree": 2, "disagree": 0}, "on_each_pair's_order": {"agree": 0, "disagree": 0, "too_close_to_tell": 1}, "mean_difference": 0.17, "mean_absolute_difference_as_percent_of_the_mean_size": 16.2, "mean_absolute_difference_in_changes_between_members_as_percent_of_their_mean_size": null}}}, {"quantity": "the reaction energy, in eV", "methods_and_checks": ["Plane-wave PAW DFT on slabs in VASP 6.6.1, with no zero-point terms. A learned potential proposed the structures, r²SCAN+rVV10 converged them, and any other method is a single point on those. Where 17 saddles from the same search were set against experiments, mostly for small molecules on silicon and metals, r²SCAN+rVV10's energy from the gas was off by 0.38 eV on average (70% of their mean size), and too low in 16. Against seven measured activation energies of eliminations from silanes, halodisilanes and germanes in the gas, r²SCAN+rVV10 with zero-point terms was off by 0.18 eV on average (8%), and missed our mark on the changes between like reactions (0.28 eV off, or about 100% of their mean size). On those molecules ωB97M-V (7%) and CCSD(T) (5%) met our marks. The highest step of one atom's removal didn't predict the measured activation energies of eight whole etches of Si and SiO₂, and missed our mark. Three of those, all by halogens or their atoms, had a stage for which no path to a stable product was found, and the other five were off by 0.8 eV on average (about 80%). These checks, and any counts of repeated searches, are from calculations in our DFT code, another code. The quickest 26 of 28 steps that were searched afresh in both codes had the same sort of outcome, though in one a search found only a part of the path. Their r²SCAN+rVV10 barriers and other energies differed by a mean 0.018 eV (under 2%), and by at most 0.05 eV but for two reaction energies (0.13 and 0.28 eV), whose searches probably found different products. The other 2 weren't compared. RPBE has no dispersion term, so can put a state that dispersion binds, as it does a large adsorbed molecule, far too high. The methods' agreement is therefore also counted without it. A value “on a cluster” is a hybrid's on the slab, corrected to the named method on a cluster that is cut from it, and so isn't independent of that hybrid's."], "members": [{"member": "to *N (a back bond)", "note": "Its own record lists a doubt. It's to the lowest product found, which is at another bond or site than the path. The path's own is -0.09 eV in r²SCAN+rVV10.", "r²SCAN+rVV10": -0.52, "HSE06-D3(BJ)": -0.34, "rev-vdW-DF2": -0.39, "RPBE": -0.15}, {"member": "to *NH (a back bond)", "note": "Its own record lists a doubt. The bond may stay as a dative one, so this is an addition across it.", "r²SCAN+rVV10": -0.01, "CCSD(T) on a cluster": 0.11, "HSE06-D3(BJ)": 0.08, "rev-vdW-DF2": 0.04, "RPBE": 0.42, "ωB97M-V on a cluster": 0.05}], "agreement": {"margin": 0.03, "all methods but RPBE and CCSD(T) on a cluster and ωB97M-V on a cluster": {"on_each_member's_sign": {"agree": 1, "disagree": 0, "too_close_to_tell": 1}, "on_each_pair's_order": {"agree": 1, "disagree": 0}}, "all methods": {"on_each_member's_sign": {"agree": 1, "disagree": 0, "too_close_to_tell": 1}, "on_each_pair's_order": {"agree": 1, "disagree": 0}}, "HSE06-D3(BJ) against r²SCAN+rVV10": {"on_each_member's_sign": {"agree": 1, "disagree": 0, "too_close_to_tell": 1}, "on_each_pair's_order": {"agree": 1, "disagree": 0}, "mean_difference": 0.135, "mean_absolute_difference_as_percent_of_the_mean_size": 50.9, "mean_absolute_difference_in_changes_between_members_as_percent_of_their_mean_size": 17.6}, "rev-vdW-DF2 against r²SCAN+rVV10": {"on_each_member's_sign": {"agree": 1, "disagree": 0, "too_close_to_tell": 1}, "on_each_pair's_order": {"agree": 1, "disagree": 0}, "mean_difference": 0.09, "mean_absolute_difference_as_percent_of_the_mean_size": 34.0, "mean_absolute_difference_in_changes_between_members_as_percent_of_their_mean_size": 15.7}, "RPBE against r²SCAN+rVV10": {"on_each_member's_sign": {"agree": 1, "disagree": 0, "too_close_to_tell": 1}, "on_each_pair's_order": {"agree": 1, "disagree": 0}, "mean_difference": 0.4, "mean_absolute_difference_as_percent_of_the_mean_size": 150.9, "mean_absolute_difference_in_changes_between_members_as_percent_of_their_mean_size": 11.8}}}]}